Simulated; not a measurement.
{"formula": "TlCaLaCl6", "space_group": "P-31c", "property": "spin–orbit splittings at the band edges", "method": {"name": "r²SCAN with spin–orbit coupling", "program": "dft", "known_error": "In our tests on 11 semiconductors with no atom heavier than tellurium, r²SCAN's split-off energies were typically 5% under the measured ones (in Carrier and Wei, arXiv:cond-mat/0403409), while its gaps are usually too narrow, and its spin splittings have had only one test against measurement (Sakano et al., arXiv:1205.3005)."}, "notes": ["The bands, and so the gap, were made self-consistent with spin–orbit coupling, with no atom moved.", "The crystal has an inversion, which with time reversal keeps every level twofold, so no band's spins are split.", "The remaining notes are on the crystal's structure and ground state.", "Without spin–orbit coupling, the gap in r²SCAN+rVV10 of a halide of Tl or Pb is typically about 10% too narrow.", "With spin–orbit coupling a gap in r²SCAN+rVV10 is usually too narrow, so it needn't be nearer the real one than the gap without."], "structure": {"cell": {"a": 7.274, "c": 12.802}, "sites": [["Tl", "2b", 0, 0, 0], ["Ca", "2c", "1/3", "2/3", 0.25], ["La", "2d", "2/3", "1/3", 0.25], ["Cl", "12i", 0.0069, 0.3742, 0.1307]], "relaxed_in": "r²SCAN+rVV10", "starting_structure": "a calculated one from the Alexandria database"}, "values": {"r²SCAN_gap_without_the_coupling_eV": 4.24, "r²SCAN_gap_with_the_coupling_eV": 4.14, "valence_top_at": "Γ", "conduction_bottom_at": "Γ", "valence_spin_splitting_meV": 0, "valence_spin_splitting_coefficient_α_eV_Å": 0, "conduction_spin_splitting_meV": 0, "conduction_spin_splitting_coefficient_α_eV_Å": 0}, "ground_state": {"method": "r²SCAN+rVV10", "program": "dft", "energy_above_hull_meV_per_atom": 84, "magnetic_order": "none"}, "notes_on_the_results": {"notes": ["Without the coupling, neither edge is a threefold level that lies clear of the other bands, so no split-off energy is given."]}, "run_times": {"this_property": ["r²SCAN single point, 2 runs (18 atoms): 17 s (32 k-points) and 44 s (75 k-points) on 4 vCPUs (Intel Xeon).", "r²SCAN single point with band energies (18 atoms, 32 k-points, bands at 24 k-points): 17 s on 16 vCPUs (Intel Xeon).", "r²SCAN single point with band energies (18 atoms, 32 k-points, bands at 9 k-points): 24 s on 4 vCPUs (Intel Xeon).", "r²SCAN+SOC single point with band energies (18 atoms, 32 k-points, with a search for the band edges over many further k-points): 29 s on 16 vCPUs (Intel Xeon).", "Together these used 18 vCPU-minutes."]}}